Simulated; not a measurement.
{"formula": "AgCd2InS4", "space_group": "I-42m", "property": "Seebeck coefficient against doping and temperature", "of": {"carriers": "electrons"}, "method": {"name": "Boltzmann equation at a constant relaxation time, on r²SCAN's bands with spin–orbit coupling and without rVV10", "program": "The DFT code and BoltzTraP2 26.3.1"}, "notes": ["BoltzTraP2 interpolated the bands from 118 k-points that symmetry leaves distinct, and misses further points near the edges by about 1 meV.", "Each mass is that of one parabolic band with as many electrons and the same conductivity or Seebeck coefficient.", "The values without an axis are for grains of all orientations side by side.", "While one sign of carrier conducts, the coefficient depends on how the relaxation time changes with energy, and not on its length. The second set of values has scattering in proportion to the density of states, which in doped crystals missed measurements by more, nearly always falling short, and sometimes had the wrong sign.", "The highest power factor is sought among the dopings of 10¹⁷ to 10²¹ per cm³ that give the coefficient the carriers' own sign, and leave the Fermi level within 0.5 eV of the gap.", "Doping only moves the Fermi level in the static crystal's bands, which is crude at 10²¹ per cm³. Phonon drag and polarons are left out, and whether the crystal can be so doped or so heated isn't calculated.", "The remaining notes are on the crystal's structure and ground state.", "r²SCAN+rVV10 puts Cu's and Ag's filled d levels too high, so such a compound's gap is typically 0.6 to 1.1 eV too narrow, and can close."], "caution": "Some of these results are doubtful; see the notes after them.", "structure": {"cell": {"a": 5.864, "c": 11.463}, "sites": [["Ag", "2a", 0, 0, 0], ["Cd", "4d", 0, 0.5, 0.25], ["In", "2b", 0, 0, 0.5], ["S", "8i", 0.2444, 0.2444, 0.377]], "relaxed_in": "r²SCAN+rVV10", "starting_structure": "a calculated one from the Alexandria database"}, "values": {"net_doping_per_cm3": [1e+18, 1e+19, 1e+20, 1e+21], "seebeck_coefficient_microvolt_per_K": {"300 K": [-253, -95, -27, null], "600 K": [-345, -164, -53, null], "900 K": [-402, -215, -79, null]}, "seebeck_coefficient_with_scattering_by_density_of_states_microvolt_per_K": {"300 K": [-202, -57, -7, null], "600 K": [-287, -111, -16, null], "900 K": [-339, -154, -28, null]}, "seebeck_coefficient_by_axis_microvolt_per_K": {"a": {"300 K": [-253, -95, -27, null], "600 K": [-345, -164, -53, null], "900 K": [-403, -215, -79, null]}, "c": {"300 K": [-253, -94, -26, null], "600 K": [-345, -164, -53, null], "900 K": [-402, -214, -79, null]}}, "conductivity_over_relaxation_time_1e18_per_ohm_m_s": {"300 K": [0.17, 1.6, 11, null], "600 K": [0.16, 1.5, 11, null], "900 K": [0.15, 1.4, 11, null]}, "conductivity_over_relaxation_time_by_axis_1e18_per_ohm_m_s": {"a": {"300 K": [0.17, 1.6, 11, null], "600 K": [0.16, 1.5, 11, null], "900 K": [0.14, 1.4, 11, null]}, "c": {"300 K": [0.18, 1.7, 12, null], "600 K": [0.16, 1.5, 11, null], "900 K": [0.15, 1.4, 11, null]}}, "undoped_seebeck_coefficient_microvolt_per_K": {"600 K": -712, "900 K": -477}, "undoped_seebeck_coefficient_with_scattering_by_density_of_states_microvolt_per_K": {"600 K": -939, "900 K": -613}, "undoped_seebeck_coefficient_by_axis_microvolt_per_K": {"a": {"600 K": -715, "900 K": -476}, "c": {"600 K": -706, "900 K": -480}}, "undoped_conductivity_over_relaxation_time_1e18_per_ohm_m_s": {"600 K": 8.1e-05, "900 K": 0.0065}, "undoped_conductivity_over_relaxation_time_by_axis_1e18_per_ohm_m_s": {"a": {"600 K": 8e-05, "900 K": 0.0064}, "c": {"600 K": 8.4e-05, "900 K": 0.0066}}, "undoped_carriers_of_each_sign_per_cm3": {"600 K": 440000000000000.0, "900 K": 3.9e+16}, "fermi_level_above_the_conduction_band_bottom_eV": {"300 K": [0.0, 0.1, 0.4, null], "600 K": [-0.07, 0.08, 0.39, null], "900 K": [-0.17, 0.03, 0.38, null]}, "conductivity_mass_in_electron_masses": {"300 K": [0.16, 0.18, 0.25, null], "600 K": [0.18, 0.19, 0.25, null], "900 K": [0.19, 0.2, 0.26, null]}, "seebeck_mass_in_electron_masses": {"300 K": [0.15, 0.16, 0.19, null], "600 K": [0.16, 0.16, 0.19, null], "900 K": [0.16, 0.17, 0.2, null]}, "highest_power_factor_over_relaxation_time_1e10_W_per_m_K2_s": {"300 K": 1.5, "600 K": 4.2, "900 K": 7.5}, "doping_at_that_power_factor_per_cm3": {"300 K": 5e+18, "600 K": 2e+19, "900 K": 3e+19}, "seebeck_coefficient_at_that_power_factor_microvolt_per_K": {"300 K": -134, "600 K": -134, "900 K": -133}, "gap_of_these_bands_eV": 1.13}, "ground_state": {"method": "r²SCAN+rVV10", "program": "dft", "energy_above_hull_meV_per_atom": 5, "magnetic_order": "none"}, "notes_on_the_results": {"notes": ["The bands have a gap of 1.13 eV, against a gap of 1.13 eV without spin–orbit coupling.", "Within 0.3 eV of their bottom, the conduction bands have minima at Γ (one valley).", "The undoped values hang on the gap, and the coefficient above all on the assumption that electrons and holes have the same relaxation time. At 600 and 900 K they hold only for a perfect crystal, since a real one's defects can outnumber so few carriers. At 600 K the coefficient can be tens of μV/K off, since the sums count no state over 18 kT from the Fermi level. At 300 K the gap is too wide for the sums to give them.", "A null Seebeck coefficient at one doping is where the Fermi level would lie over 0.5 eV beyond the gap, which wasn't calculated."], "on_the_method": {"known_error": "In our only tests with gaps over 1 eV in r²SCAN, on three oxides and TiCoSb, whose gaps reach 2.2 eV, it fell short of all 14 measured coefficients, typically by a third."}}, "run_times": {"this_property": ["r²SCAN single point, 2 runs (8 atoms): 9 s (75 k-points) and 10 s (200 k-points) on 4 vCPUs (AMD EPYC).", "r²SCAN single point with band energies, 2 runs (8 atoms, 75 k-points): 7 s (bands at 3 k-points) and 15 s (bands at 49 k-points) on 4 vCPUs (AMD EPYC).", "r²SCAN+SOC single point with band energies, 4 runs (8 atoms, 75 k-points): from 10 s (bands at 15 k-points) to 22 s (bands at 48 k-points) on 16 vCPUs (AMD EPYC), summing to 60 s.", "BoltzTraP2, band interpolation and Boltzmann transport (8 atoms, 10 bands, 118 irreducible k-points): 7 s on 4 vCPUs (AMD EPYC).", "BoltzTraP2, band interpolation and search for valleys (8 atoms, 10 bands, 118 irreducible k-points): 7 s on 4 vCPUs (AMD EPYC).", "Together these used 20 vCPU-minutes."]}}